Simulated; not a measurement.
{"formula": "SnH3SBr3", "space_group": "Pmc2_1", "property": "Mössbauer parameters", "of": {"nucleus": "119Sn"}, "method": {"name": "r²SCAN+rVV10", "program": "dft", "known_error": "In our tests its isomer shifts missed 27 measured ones by 0.12 mm/s on average, and its splittings were typically a quarter off, and too large for tin(II)."}, "notes": ["The parameters are for atoms at rest. Velocities are for the γ ray of 23.87 keV. The splitting has the sign of eQVzz, for the excited level's tabulated quadrupole moment Q of −132 mb (Stone, IAEA, INDC(NDS)-0833, 2021).", "The isomer shift is against CaSnO₃ or SnO₂, from the density at the nucleus by a straight line that is fitted to the measured shifts of 27 sites. How well it ranks similar crystals hasn't been tested.", "Spin–orbit coupling is left out, which can move the gradients at and beside Sn. In our tests it moved some heavy elements' by next to nothing, and Bi's in Bi₂Se₃ by over half.", "The remaining notes are on the crystal's structure and ground state.", "With spin–orbit coupling a gap in r²SCAN+rVV10 is usually too narrow, so it needn't be nearer the real one than the gap without."], "caution": "The crystal's structure or ground state is in some doubt; see the notes after the results.", "structure": {"cell": {"a": 5.836, "b": 7.977, "c": 8.112}, "sites": [["Sn", "2a", 0, 0.222, 0], ["H", "2b", 0.5, 0.2393, 0.2668], ["H", "4c", 0.3274, 0.4188, 0.3811], ["S", "2b", 0.5, 0.3104, 0.424], ["Br", "2a", 0, 0.0874, 0.348], ["Br", "2a", 0, 0.4479, 0.7243], ["Br", "2b", 0.5, 0.2154, 0.9949]], "relaxed_in": "r²SCAN+rVV10", "starting_structure": "a calculated one from the Alexandria database"}, "values": {"sites": {"Sn": {"isomer_shift_mm_per_s": 4.01, "quadrupole_splitting_mm_per_s": 0.23, "Vzz_1e21_V_per_m2": -2.81, "asymmetry": 0.1, "Vzz_axis": "towards a neighbouring Br"}}}, "ground_state": {"method": "r²SCAN+rVV10", "program": "dft", "energy_above_hull_meV_per_atom": 25, "magnetic_order": "none"}, "notes_on_the_results": {"notes": ["By Löwdin's projections, Sn's valence shell holds 1.92 s and 1.54 p electrons, of which the p orbital along the axis of Vzz holds 0.52 electrons, and the two across it 0.51 each on average. These counts move charge from anions to cations, so they compare only between sites with like neighbours, and to about 0.03 electron. In our tests an imbalance of under 0.2 electron followed the gradient poorly. In a few test crystals an s electron was worth about +3.6 mm/s of shift, and a p electron −0.4.", "The remaining notes are on the crystal's structure and ground state.", "The crystal's relaxation began in space group Pc with 16 atoms in the primitive cell, and ended within 0.03 Å of the higher symmetry of space group Pmc2_1.", "The crystal's strongest bonds, judged by their lengths, formed chains before its relaxation, and now form a three-dimensional network.", "At its size, the gap in r²SCAN+rVV10 is typically 20 to 40% too narrow, by our tests, and can be under half the real one."]}, "run_times": {"this_property": ["r²SCAN+rVV10 single point with electric field gradients (16 atoms, 112 k-points): 23 s on 16 vCPUs (Intel Xeon).", "r²SCAN+rVV10 single point (16 atoms, 112 k-points): 20 s on 16 vCPUs (Intel Xeon).", "Together these used 11 vCPU-minutes."]}}